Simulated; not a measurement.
{"formula": "NaAlGeSe3", "space_group": "P2_1/m", "property": "one free layer's structure and bands, and the energy to peel it off the crystal", "method": {"name": "r²SCAN+rVV10, with HSE06 for the gap that is marked so", "program": "dft", "known_error": "In our tests its exfoliation energies lay within the wide scatter of measurements for three crystals and 35% under the one measurement for a fourth, the gaps of 11 monolayers were on average a fifth narrower than tunnelling spectra give on a substrate (which itself narrows them), and the ionisation energies of three dichalcogenides were within 0.15 eV of the usual values on a substrate, so that with the narrow gaps their affinities came out 0.4 to 0.6 eV too large, while wide-gap BN's ionisation energy was 1.5 eV too small. Those tests were all without HSE06."}, "notes": ["X lies along the layer's a, and Y along its b.", "The layer's values leave out spin–orbit coupling.", "The layer was relaxed with about 14 Å of vacuum between its images, keeping its symmetry, and wasn't tested for distortions or unstable vibrations. Its cell is converged to about 0.3% by its stress, with any steps made between relaxations in fixed cells.", "The space group and the ground state are the bulk crystal's, as are the sizes of the errors in the later notes, though their warnings about the method hold for the layer too.", "The remaining notes are on the crystal's structure and ground state.", "The gap in r²SCAN+rVV10 is typically 20 to 30% too narrow, by our tests."], "caution": "Some of these results are doubtful; see the notes after them.", "values": {"exfoliation_energy_meV_per_Å2": 29.8, "exfoliation_energy_meV_per_atom": 64, "layer_band_gap_eV": 2.04, "layer_gap_is_direct": null, "layer_least_direct_gap_eV": 2.07, "layer_least_direct_gap_at": "Γ", "layer_band_gap_hse06_eV": 2.41, "layer_ionisation_energy_eV": 5.31, "layer_electron_affinity_eV": 3.27, "layer_magnetic_order": "none", "layer_thickness_between_outermost_nuclei_Å": 9.45, "layer_strain_when_freed_percent": {"least": -1.4, "greatest": 0.9}, "layer_spacing_in_the_crystal_Å": 10.58, "shortest_contact_between_layers_Å": 2.94}, "structure": {"free_layer": {"layer_group_in_its_standard_setting": "p2_1/m11", "cell": {"a": 3.697, "b": 6.993, "gamma": 90.0}, "columns": ["element", "x", "y", "height_Å"], "atoms": [["Na", 0.25, 0.0053, -1.718], ["Na", 0.75, 0.9947, 1.718], ["Al", 0.25, 0.5026, -1.586], ["Al", 0.75, 0.4974, 1.586], ["Ge", 0.75, 0.5119, -4.725], ["Ge", 0.25, 0.4881, 4.725], ["Se", 0.25, 0.3057, -3.775], ["Se", 0.75, 0.7109, -2.614], ["Se", 0.75, 0.2947, -0.55], ["Se", 0.25, 0.7053, 0.55], ["Se", 0.25, 0.2891, 2.614], ["Se", 0.75, 0.6943, 3.775]], "relaxed_in": "r²SCAN+rVV10"}, "bulk_crystal": {"cell": {"a": 6.931, "b": 3.749, "c": 10.81, "beta": 101.77}, "sites": [["Na", "2e", 0.0431, 0.25, 0.1624], ["Al", "2e", 0.5448, 0.25, 0.1497], ["Ge", "2e", 0.381, 0.25, 0.5579], ["Se", "2e", 0.2773, 0.25, 0.9472], ["Se", "2e", 0.6377, 0.25, 0.7567], ["Se", "2e", 0.8045, 0.25, 0.3585]], "relaxed_in": "r²SCAN+rVV10", "starting_structure": "a calculated one from the Open Quantum Materials Database"}}, "ground_state": {"method": "r²SCAN+rVV10", "program": "dft", "energy_above_hull_meV_per_atom": 36, "magnetic_order": "none"}, "notes_on_the_results": {"notes": ["The layer's gap comes out indirect, with its valence top at Γ and its conduction bottom at a point 0.5 of the way from Γ to Y, but by under 0.1 eV, too little for the method to settle.", "In HSE06, by the DFT code, at the same positions and without spin–orbit coupling, the layer's gap is 2.41 eV, direct or nearly so. The crystal's gap in HSE06 is 1.59 eV.", "The shortest contact between the crystal's layers is Ge–Ge, which may be partly a chemical bond, unlike those in the van der Waals crystals of our tests."]}, "run_times": {"this_property": ["r²SCAN+rVV10 single point, 13 runs (12 atoms): from 19 s to 27 s (both of those: 72 k-points) on 4 vCPUs (Intel Xeon), summing to 5.2 min.", "r²SCAN+rVV10 single point (12 atoms, 72 k-points): 4 s on 16 vCPUs (AMD EPYC).", "r²SCAN+rVV10 relaxation in a fixed cell, 4 runs (12 atoms, 24 k-points, cell with vacuum): from 7 s (4 steps) to 16 s (6 steps) on 16 vCPUs, summing to 45 s.", "r²SCAN+rVV10 single point with band energies, 2 runs (12 atoms, 24 k-points, cell with vacuum): 14 s (bands at 22 k-points) and 16 s (bands at 61 k-points) on 16 vCPUs (Intel Xeon).", "HSE06 single point with band energies (12 atoms, 18 k-points, bands at 2 k-points, cell with vacuum): 39 s on 32 vCPUs (Intel Xeon).", "HSE06 single point with band energies (12 atoms, 70 k-points, bands at 5 k-points): 28 s on 16 vCPUs (Intel Xeon).", "Together these used 70 vCPU-minutes."]}}